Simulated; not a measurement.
{"formula": "NdPdBi", "space_group": "F-43m", "property": "effective masses", "method": {"name": "r²SCAN+rVV10 without spin–orbit coupling or phonons, as the bare bands' conductivity masses, averaged over each edge's carriers at 300 K", "program": "Our DFT code and BoltzTraP2 26.3.1", "known_error": "We have no test with 4f electrons in the core, and in our tests on two lead chalcogenides, of whose gaps spin–orbit coupling takes much, masses without it were about four times the measured ones or more."}, "notes": ["The distance to the next band is the least at one k-point, among the states within 0.1 eV of the edge.", "Spin–orbit coupling on its heavy atoms can change the masses markedly.", "Real 4f levels, which are left out, can lie within the gap, and then take the place of a band edge.", "Spin–orbit coupling splits a degenerate valence top, and in our tests on nine cubic crystals made the holes' density-of-states mass 1.8 times lighter.", "The remaining notes are on the crystal's structure and ground state.", "Nd is calculated as trivalent, with its 4f electrons held in the core, so their moment and levels are left out. Its PAW file is pslibrary's, regenerated with an added f projector that was set by agreement with VASP.", "Without spin–orbit coupling, the gap in r²SCAN+rVV10 of a compound of Pb, Bi or Po can be far wider than the real one, as it is in PbTe and Bi₂Te₃."], "caution": "Some of these results are doubtful; see the notes after them.", "values": {"electron_mass_mₑ": 0.48, "electron_density_of_states_mass_mₑ": 2.1, "effective_density_of_conduction_states_at_300_K_per_cm3": 7.9e+19, "conduction_bottom_at": "X", "distance_to_the_next_conduction_band_eV": 1.79, "hole_mass_mₑ": 0.22, "hole_density_of_states_mass_mₑ": 0.61, "effective_density_of_valence_states_at_300_K_per_cm3": 1.2e+19, "valence_top_at": "Γ", "distance_to_the_next_valence_band_eV": 0.0}, "structure": {"cell": {"a": 6.785}, "sites": [["Nd", "4a", 0, 0, 0], ["Pd", "4c", 0.25, 0.25, 0.25], ["Bi", "4b", 0.5, 0.5, 0.5]], "relaxed_in": "r²SCAN+rVV10", "starting_structure": "a calculated one from the Materials Project"}, "ground_state": {"method": "r²SCAN+rVV10", "program": "our DFT code", "energy_above_hull_meV_per_atom": 0, "magnetic_order_without_4f_moments": "none"}, "notes_on_the_results": {"notes": ["Three bands meet at the valence top.", "Spin–orbit coupling, which is left out, may take much of so narrow a gap or invert it, which would make these masses false.", "The remaining notes are on the crystal's structure and ground state.", "Learned potentials relaxed some other structures of this formula and put them higher, and DFT didn't calculate them, so one may still be lower.", "A further run in VASP shows that spin–orbit coupling may open, close or invert a gap in the ground state."]}, "run_times": {"this_property": ["Our DFT code, r²SCAN+rVV10 single point with band energies, 6 runs (3 atoms, 7×7×7 k-mesh): from 7 s (bands at 106 k-points) to 15 s (bands at 320 k-points) on 4 vCPUs, summing to 59 s.", "BoltzTraP2, band interpolation and Boltzmann transport (3 atoms, 4 bands, 532 irreducible k-points): 26 s on 4 vCPUs (AMD EPYC).", "Together these used 5.7 vCPU-minutes."]}}